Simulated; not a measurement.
{"formula": "BaAu2GaSn", "space_group": "P4/nmm", "property": "optical response and colour of a metal", "method": {"name": "r²SCAN", "program": "dft", "known_error": "In our tests on 21 metals, its reflectance near 633 nm missed the measured one by 4 percentage points in the median, but by 19 to 28 in copper, TiN and AuAl₂, and in an earlier test by 38 in VN."}, "notes": ["The spectrum is that of independent particles, without local fields or spin–orbit coupling. The free electrons' damping isn't calculated, but taken as 0.1 eV. The transitions between bands are smeared by 0.1 eV, and their lifetimes, which would smooth peaks and dips, are left out.", "A reflectance is a flat surface's at normal incidence, and the colour is that of its mirror reflection in daylight. They and ε are means over polarisations. The film is free-standing and has that mean ε, and the sunlight is AM1.5G. The sphere is far smaller than the wavelength, and a value for a range is a mean over photon energy.", "r²SCAN puts the filled d bands of Au too high, so any transitions from them begin too low, in a true metal by some tenths of an eV.", "The lowest plasmon is taken as the first energy at which ε₁ rises through zero with an ε₂ under 2, or under 5 if that zero is sharp. The strongest peak of energy loss can lie far higher. Over 8 eV ε₁ often grazes zero, so the plasmon can be many eV wide, and another zero could have counted. Its energy hasn't been tested against measurement."], "structure": {"origin_choice": 2, "cell": {"a": 4.742, "c": 10.922}, "sites": [["Ba", "2c", 0.25, 0.25, 0.2553], ["Au", "2a", 0.75, 0.25, 0], ["Au", "2c", 0.25, 0.25, 0.6092], ["Ga", "2b", 0.75, 0.25, 0.5], ["Sn", "2c", 0.25, 0.25, 0.8661]], "relaxed_in": "r²SCAN", "starting_structure": "a calculated one from the Open Quantum Materials Database"}, "values": {"unscreened_plasma_energy_of_free_electrons_eV": 4.67, "least_unscreened_plasma_energy_over_polarisations_eV": 4.02, "polarisation_of_plasmon_and_onset": "across c", "lowest_plasmon_eV": 10.86, "interband_onset_eV": null, "reflectance_percent": {"450 nm": 50, "550 nm": 60, "633 nm": 60, "650 nm": 60}, "permittivity_at_633_nm": {"ε1": -6.2, "ε2": 18}, "interband_ε2": {"0.5 eV": 48, "0.75 eV": 33, "1 eV": 24, "1.25 eV": 24, "1.5 eV": 20, "2 eV": 17, "3 eV": 8.0, "5 eV": 6.0}, "plasmonic_quality_−ε1/ε2_at_633_nm": 0.35, "colour_CIELAB": {"L*": 81, "a*": -3, "b*": 8, "C*": 8}, "sunlight_absorbed_by_an_opaque_piece_percent": 39, "daylight_through_a_10_nm_film_percent": 28, "width_of_hyperbolic_range_eV": 0.0, "absorption_of_a_small_sphere_in_water_um2_per_um3": {"400 to 700 nm": 23, "700 to 1350 nm": 6.1}, "mean_interband_ε2_from_800_to_2500_nm": 29}, "ground_state": {"method": "r²SCAN", "program": "dft", "energy_above_hull_meV_per_atom": 3, "magnetic_order": "none"}, "notes_on_the_results": {"notes": ["The free electrons' plasma energy is 4.67 eV (5.0 across c and 4.0 along c). The plasmon is given for light polarised across c, where the crystal conducts best. With the transitions between bands, the lowest plasmon lies at 10.86 eV, where that polarisation's ε₁ rises through zero and ε₂, with the free electrons' part, is 1.2.", "For light polarised across c, the ε₂ of the transitions between bands is already over 1 at 0.3 eV, the lowest energy that is looked at, so no onset is given. A clear window, in which it stays under 1 just above the plasmon, is looked for only where the plasmon lies under 5 eV.", "The absorption of a small sphere of it in water has no strong, clear peak between 0.5 and 5 eV, but rises to 71 μm² per μm³ by 5 eV. The sphere's plasmon needs ε₁ near −3.5 and a small ε₂.", "From 2.90 eV to 4.21 eV, ε₁ is negative for one polarisation and positive for another, and that is the widest of several such stretches. But to count as hyperbolic it has to be larger in size than ε₂ in both, and no such range is 0.05 eV wide. Within that stretch it comes nearest at 3.20 eV, where ε is −3.2 + 9.4i across c and 1.8 + 7.4i along c."]}, "run_times": {"this_property": ["r²SCAN single point with independent-particle optics (10 atoms, 256 k-points, 128-point k-mesh for the optics, 157 bands, k·p interpolation between the k-points): 3.1 min on 4 vCPUs (AMD EPYC)."]}}